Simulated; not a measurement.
{"formula": "Ti2Fe3", "space_group": "I4/mmm", "property": "Bader charges", "method": {"name": "r²SCAN, with Bader's analysis of the density", "program": "our DFT code", "known_error": "In our tests on over 100 crystals, our DFT code's and VASP's mean charges of an element differed by 0.01 e in the median, and by about 0.3 e at most, in perchlorates, where our DFT code's match a calculation with all the electrons."}, "notes": ["Sites are numbered by element in the order of the structure's list, and are given only where an element's atoms differ by 0.05 e or more.", "A Bader charge is not an oxidation state: in a salt it's usually smaller, and in an alloy it also counts how the atoms share the space.", "Our own script averages the atoms' charges, and gives any maximum of the density on a bond between two like atoms of a non-metal or metalloid to those atoms.", "Electrons between the atoms, as in an electride, count as an atom's unless the density has a maximum there.", "The remaining notes are on the crystal's structure and ground state.", "r²SCAN puts the magnetic metals Cr, Fe and Co too low in energy beside many of their compounds, so one that has been made can seem unstable, most of all where that element is among its competing phases.", "r²SCAN can give a metal moments that are too large, or that the real one lacks, and can choose the wrong order."], "values": {"mean_charges_e": {"Ti": 1.22, "Fe": -0.81}, "charges_of_unlike_sites_e": {"Fe1": -1.33, "Fe2": -0.56}, "mean_basin_volumes_Å3": {"Ti": 10.0, "Fe": 15.1}}, "structure": {"cell": {"a": 2.97, "c": 14.795}, "sites": [["Ti", "4e", 0, 0, 0.4004], ["Fe", "2a", 0, 0, 0], ["Fe", "4e", 0, 0, 0.2054]], "relaxed_in": "r²SCAN", "starting_structure": "a calculated one from the Open Quantum Materials Database"}, "ground_state": {"method": "r²SCAN", "program": "our DFT code", "energy_above_hull_meV_per_atom": 60, "magnetic_order": "ferrimagnetic"}, "run_times": {"this_property": ["Our DFT code, r²SCAN single point with Bader charges (5 atoms, 1,600 k-points, spin-polarised): 59 s on 4 vCPUs (AMD EPYC)."]}}